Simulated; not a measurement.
{"formula": "Sc2(SeO3)2(SeO4)", "space_group": "P2_1/c", "property": "effective masses", "method": {"name": "r²SCAN without spin–orbit coupling or phonons, as the bare bands' conductivity masses, averaged over each edge's carriers at 300 K", "program": "The DFT code and BoltzTraP2 26.3.1"}, "notes": ["A carrier's mass is the harmonic mean over directions.", "The distance to the next band is the least at one k-point, among the states within 0.1 eV of the edge.", "Coordinates of k are in the reciprocal axes of the conventional cell.", "The remaining notes are on the crystal's structure and ground state.", "The gap in r²SCAN is typically 20 to 30% too narrow, by our tests."], "caution": "Some of these results are doubtful; see the notes after them.", "structure": {"cell": {"a": 6.555, "b": 10.881, "c": 12.775, "beta": 104.01}, "sites": [["Sc", "4e", 0.1991, 0.1602, 0.409], ["Sc", "4e", 0.2688, 0.7093, 0.5368], ["Se", "4e", 0.1397, 0.6478, 0.7794], ["Se", "4e", 0.2869, 0.1039, 0.0454], ["Se", "4e", 0.3207, 0.5304, 0.1491], ["O", "4e", 0.0701, 0.1954, 0.0011], ["O", "4e", 0.0808, 0.2208, 0.7714], ["O", "4e", 0.0896, 0.5089, 0.815], ["O", "4e", 0.1236, 0.6305, 0.0864], ["O", "4e", 0.2294, 0.5282, 0.4784], ["O", "4e", 0.2734, 0.725, 0.8833], ["O", "4e", 0.2901, 0.6357, 0.6934], ["O", "4e", 0.3121, 0.0743, 0.5531], ["O", "4e", 0.4124, 0.1808, 0.9611], ["O", "4e", 0.4913, 0.1319, 0.3688]], "relaxed_in": "r²SCAN", "starting_structure": "a measured one from the Crystallography Open Database"}, "values": {"electron_mass_mₑ": 5.1, "electron_masses_by_direction_mₑ": {"at 6° from [101]": 2.8, "along b": 6.5, "at 22° from a": 12}, "electron_density_of_states_mass_mₑ": 6.1, "effective_density_of_conduction_states_at_300_K_per_cm3": 3.8e+20, "conduction_bottom_at": "near k = (0, 0.33, 0)", "distance_to_the_next_conduction_band_eV": 0.0, "hole_mass_mₑ": 5.7, "hole_masses_by_direction_mₑ": {"along b": 2.8, "at 5° from a": 6.8, "at 5° from the normal to the ab plane": 39}, "hole_density_of_states_mass_mₑ": 7.3, "effective_density_of_valence_states_at_300_K_per_cm3": 5e+20, "valence_top_at": "near k = (0.08, 0, −0.48)", "distance_to_the_next_valence_band_eV": 0.0}, "ground_state": {"method": "r²SCAN", "program": "dft", "energy_above_hull_meV_per_atom": 0, "magnetic_order": "none"}, "notes_on_the_results": {"on_the_method": {"known_error": "We have no test on bands as narrow as its electrons' and holes', whose masses depend strongly on the functional, and whose real carriers often hop as small polarons."}}, "run_times": {"this_property": ["r²SCAN single point with band energies, 6 runs (60 atoms, 16 k-points): from 17 s (bands at 2 k-points) to 4.0 min (bands at 320 k-points) on 16 vCPUs (AMD EPYC), summing to 14 min.", "BoltzTraP2, band interpolation and Boltzmann transport (60 atoms, 21 bands, 393 irreducible k-points): 4 s on 4 vCPUs (Intel Xeon).", "Together these used 3.6 vCPU-hours."]}}